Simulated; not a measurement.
{"formula": "Tl3Mg2VF9", "space_group": "P-3m1", "property": "Bader charges", "method": {"name": "r²SCAN+U (U = 1 eV on V), with Bader's analysis of the density", "program": "our DFT code", "known_error": "In our tests on over 100 crystals, our DFT code's and VASP's mean charges of an element differed by 0.01 e in the median, and by about 0.3 e at most, in perchlorates, where our DFT code's match a calculation with all the electrons."}, "notes": ["A Bader charge is not an oxidation state: in a salt it's usually smaller, and in an alloy it also counts how the atoms share the space.", "Our own script averages the atoms' charges, and gives any maximum of the density on a bond between two like atoms of a non-metal or metalloid to those atoms.", "The values leave out spin–orbit coupling.", "The remaining notes are on the crystal's structure and ground state.", "In our tests on five chlorides and bromides, the gap in r²SCAN with a U was up to 1.5 eV too narrow. We have tested no fluoride, whose gap may be several eV too narrow.", "With spin–orbit coupling a gap in r²SCAN+U is usually too narrow, so it needn't be nearer the real one than the gap without.", "r²SCAN+U can choose the wrong magnetic order, or give one to a crystal that really has none."], "caution": "The crystal's structure or ground state is in some doubt; see the notes after the results.", "structure": {"cell": {"a": 5.815, "c": 7.134}, "sites": [["Tl", "1a", 0, 0, 0], ["Tl", "2d", "1/3", "2/3", 0.3359], ["Mg", "2d", "1/3", "2/3", 0.8393], ["V", "1b", 0, 0, 0.5], ["F", "3e", 0.5, 0, 0], ["F", "6i", 0.1707, 0.8293, 0.673]], "relaxed_in": "r²SCAN+U (U = 1 eV on V)", "starting_structure": "a calculated one from the Alexandria database"}, "values": {"mean_charges_e": {"Tl": 0.87, "Mg": 1.8, "V": 1.63, "F": -0.87}, "mean_basin_volumes_Å3": {"Tl": 23.8, "Mg": 4.6, "V": 10.1, "F": 13.1}}, "ground_state": {"method": "r²SCAN+U", "program": "our DFT code", "energy_above_hull_meV_per_atom": 7, "magnetic_order": "ferromagnetic", "kind_of_order_is_decided_in_this_method": false}, "notes_on_the_results": {"notes": ["The remaining notes are on the crystal's structure and ground state.", "The magnetic order is undecided, since the lowest states are too close to rank with confidence."]}, "run_times": {"this_property": ["Our DFT code, r²SCAN+U single point with Bader charges (15 atoms, 288 k-points, spin-polarised): 15 s on 16 vCPUs (AMD EPYC)."]}}